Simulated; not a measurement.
{"material": "amorphous Hf₆₀Al₂₀Zr₂₀ oxide", "family": "amorphous high-κ oxides", "design": {"base": "Hf", "second": "Zr", "second_percent": 20, "third": "Al", "third_percent": 20, "fourth": null, "fourth_percent": 0, "nitrogen": 0}, "nominal_atomic_percent": {"Al": 6.9, "Hf": 20.69, "O": 65.52, "Zr": 6.9}, "method": "One cell of this glass, which learned potentials quenched from the melt and DFT then relaxed. One cell's values scatter about the glass's. Springs kept the hot anions from pairing. So fast a quench leaves more disorder than a real glass has, and the composition may really crystallise or unmix. VASP then calculated the cells in r²SCAN+rVV10 at one k-point, without spin. A cell counts as relaxed if no force is over 0.15 eV/Å. A learned potential proposes how the ions follow a strain or a field, and directions in which it slides are pinned. That can leave one cell's modulus a fifth too high. The moduli are Voigt's averages, an upper bound. Neighbours are counted within 1.32 times the cation's usual distance to its three nearest anions, and their means are over the cations. The mean bond length averages each kind of bond's median. The formation energy is from the elements' crystals and molecules, whose runs had their own cutoff and k-meshes, with no correction. The electrons' responses are plain r²SCAN's. The spectrum is of independent electrons on a finer mesh, with the empty bands raised by HSE06's shift. Tauc's line is fitted where α is 30,000 to 200,000 per cm, and no gap is given where it ends well below the cells' lowest transitions. The index is at 633 nm, from ε∞ in a finite field, with that spectrum's dispersion.", "check_against_measurements": {"summary": "Against measurements on dense films and bulk glasses of oxides and oxynitrides, this method's mean error, and its root-mean-square error in a change, were: density 1% low and 5% (45 cases); Young's modulus 18% low and 21% (29 cases); index 1% high and 3% (34 cases); dielectric constant κ 3% low and 37% (76 cases); Tauc gap 13% low and 23% (31 cases, and 1 with no value). Over amorphous materials of all sorts, they were 1% high and 2% for 50 bond lengths, and 1% high and 13% for 53 coordination numbers. No formation energy or thermal conductivity was compared.", "properties": {"density": {"bar": "met", "least_change_taken_as_resolved": "12%"}, "Young's modulus": {"bar": "missed, with an error in a change of 21% (23% among films), against a bar of 11% and 64% for predicting no change", "least_change_taken_as_resolved": "26%"}, "refractive index": {"bar": "missed, with an error in a change of 4.1% among films, against a bar of 3.5% and 19% for predicting no change", "least_change_taken_as_resolved": "7%"}, "dielectric constant κ": {"bar": "missed, with an error in a change of 37% (45% among films), against a bar of 15% and 90% for predicting no change", "least_change_taken_as_resolved": "57%"}, "Tauc gap": {"bar": "missed, with an error in a change of 23%, against a bar of 9% and 39% for predicting no change", "least_change_taken_as_resolved": "26%"}, "mean bond length": {"bar": "missed, with an error in a change of 2.7% among films, against a bar of 2% and 22% for predicting no change", "least_change_taken_as_resolved": "4%"}, "mean coordination number": {"bar": "missed, with an error in a change of 13% (15% among films), against a bar of 10% and 69% for predicting no change", "least_change_taken_as_resolved": "17%"}}}, "atoms_in_the_cell": {"Al": 8, "Hf": 21, "O": 68, "Zr": 7}, "density_g_per_cm3": 7.93, "youngs_modulus_gpa": 165.525, "mean_coordination": 6.333, "mean_bond_length_angstrom": 2.073, "formation_energy_ev_per_atom": -3.625, "bulk_modulus_gpa": 160.846, "shear_modulus_gpa": 62.299, "failures": [], "structure_from_the_learned_potential": {"cubic_cell_side_angstrom": 10.614, "positions_angstrom": {"Al": [[3.306, 6.128, 8.964], [8.219, 1.003, 6.239], [1.328, 9.695, 9.543], [5.877, 2.0, 8.637], [6.487, 3.305, 0.744], [7.494, 4.358, 9.029], [4.702, 10.075, 3.045], [9.626, 1.099, 3.534]], "Hf": [[2.69, 10.201, 7.236], [4.782, 2.896, 3.08], [10.365, 3.813, 6.232], [7.327, 0.27, 1.011], [1.963, 4.277, 3.742], [2.506, 8.304, 4.1], [2.018, 5.124, 0.869], [10.461, 6.604, 9.162], [8.385, 9.025, 9.202], [10.326, 9.315, 6.186], [8.247, 6.552, 6.612], [4.633, 4.605, 6.037], [4.186, 0.666, 10.463], [9.911, 1.589, 8.933], [5.282, 1.251, 6.005], [4.082, 8.017, 0.452], [5.035, 6.517, 3.149], [10.167, 6.708, 3.636], [7.707, 3.986, 4.076], [2.074, 6.347, 6.351], [2.27, 1.154, 4.413]], "O": [[0.562, 2.861, 7.788], [2.824, 2.138, 10.556], [5.914, 5.298, 4.637], [5.527, 6.736, 1.121], [1.192, 5.961, 2.652], [6.607, 7.651, 5.989], [3.627, 3.478, 4.687], [8.531, 6.986, 9.771], [1.022, 9.146, 7.81], [0.951, 2.739, 4.813], [4.525, 9.841, 1.237], [2.908, 10.058, 3.331], [1.476, 10.194, 5.514], [2.934, 4.49, 9.595], [0.035, 8.515, 10.126], [6.338, 4.097, 2.366], [0.724, 5.227, 5.058], [10.515, 2.293, 0.128], [2.796, 2.247, 2.729], [4.524, 0.981, 4.089], [6.91, 0.027, 5.399], [3.115, 8.254, 6.269], [9.391, 7.604, 1.92], [0.795, 7.622, 5.352], [7.069, 5.38, 7.676], [2.511, 4.319, 6.84], [0.866, 3.648, 1.976], [9.924, 5.464, 7.518], [6.205, 2.723, 4.658], [6.156, 0.695, 9.924], [8.719, 2.762, 5.755], [7.915, 2.279, 0.898], [0.71, 8.514, 3.108], [4.705, 10.045, 6.817], [5.278, 1.952, 1.317], [4.961, 8.527, 4.04], [8.99, 0.125, 10.18], [8.83, 5.371, 5.094], [9.04, 2.722, 3.126], [6.487, 10.243, 2.781], [1.401, 0.763, 8.692], [9.238, 0.121, 7.533], [2.516, 6.836, 0.008], [8.967, 10.571, 2.31], [0.648, 0.781, 2.996], [7.754, 4.786, 0.191], [9.445, 0.267, 5.059], [3.401, 7.56, 2.371], [4.638, 7.304, 9.246], [3.028, 1.422, 6.339], [8.67, 3.086, 8.765], [1.707, 6.606, 8.285], [4.975, 3.083, 7.207], [6.994, 7.231, 3.067], [9.337, 8.007, 7.576], [8.886, 5.244, 2.546], [1.345, 10.348, 0.626], [7.462, 8.872, 0.479], [4.126, 6.132, 7.248], [3.267, 6.12, 4.613], [6.867, 1.485, 7.327], [4.163, 1.33, 8.557], [0.104, 5.218, 10.594], [3.184, 9.553, 9.513], [3.588, 4.673, 2.259], [8.972, 8.118, 4.917], [6.679, 8.913, 8.353], [6.042, 3.448, 9.631]], "Zr": [[5.18, 8.116, 7.349], [7.11, 8.914, 4.312], [1.425, 1.695, 1.299], [2.62, 2.812, 8.259], [7.678, 6.793, 1.105], [9.415, 3.74, 1.192], [10.408, 9.347, 1.573]]}}, "structure_relaxed_by_dft": {"cubic_cell_side_angstrom": 10.602, "positions_angstrom": {"Al": [[3.319, 6.127, 8.962], [8.209, 1.003, 6.239], [1.33, 9.673, 9.536], [5.853, 1.996, 8.622], [6.476, 3.305, 0.737], [7.49, 4.359, 9.014], [4.693, 10.064, 3.048], [9.61, 1.098, 3.532]], "Hf": [[2.694, 10.191, 7.24], [4.776, 2.908, 3.075], [10.356, 3.809, 6.21], [7.311, 0.273, 1.011], [1.956, 4.28, 3.734], [2.502, 8.298, 4.105], [2.023, 5.081, 0.847], [10.459, 6.599, 9.148], [8.379, 9.018, 9.189], [10.325, 9.3, 6.172], [8.247, 6.553, 6.594], [4.607, 4.599, 6.028], [4.17, 0.677, 10.462], [9.917, 1.586, 8.923], [5.276, 1.248, 5.986], [4.081, 8.014, 0.461], [5.022, 6.504, 3.147], [10.164, 6.698, 3.621], [7.699, 3.975, 4.071], [2.049, 6.344, 6.356], [2.268, 1.16, 4.414]], "O": [[0.566, 2.859, 7.77], [2.815, 2.159, 10.56], [5.884, 5.278, 4.618], [5.519, 6.725, 1.123], [1.2, 5.958, 2.639], [6.592, 7.624, 5.97], [3.61, 3.455, 4.684], [8.53, 6.971, 9.756], [1.018, 9.133, 7.802], [0.936, 2.735, 4.801], [4.51, 9.843, 1.244], [2.904, 10.051, 3.334], [1.481, 10.179, 5.508], [2.939, 4.484, 9.56], [0.037, 8.506, 10.117], [6.344, 4.088, 2.358], [0.706, 5.232, 5.04], [10.495, 2.286, 0.138], [2.792, 2.242, 2.723], [4.523, 0.98, 4.073], [6.904, 0.034, 5.389], [3.112, 8.241, 6.278], [9.376, 7.607, 1.917], [0.791, 7.619, 5.344], [7.067, 5.373, 7.656], [2.482, 4.325, 6.807], [0.875, 3.645, 1.975], [9.949, 5.482, 7.484], [6.186, 2.731, 4.663], [6.139, 0.695, 9.91], [8.708, 2.75, 5.746], [7.9, 2.274, 0.891], [0.713, 8.505, 3.106], [4.699, 10.034, 6.804], [5.268, 1.955, 1.312], [4.953, 8.519, 4.046], [8.991, 0.121, 10.187], [8.816, 5.35, 5.092], [9.028, 2.715, 3.115], [6.474, 10.224, 2.776], [1.391, 0.76, 8.695], [9.227, 0.13, 7.535], [2.536, 6.804, 0.027], [8.948, 10.558, 2.315], [0.643, 0.768, 2.999], [7.741, 4.78, 0.189], [9.438, 0.263, 5.057], [3.401, 7.566, 2.371], [4.646, 7.3, 9.242], [3.026, 1.422, 6.336], [8.685, 3.101, 8.757], [1.725, 6.617, 8.298], [4.924, 3.073, 7.214], [6.983, 7.211, 3.072], [9.331, 8.003, 7.572], [8.887, 5.241, 2.542], [1.37, 10.324, 0.63], [7.436, 8.859, 0.466], [4.113, 6.118, 7.25], [3.254, 6.11, 4.621], [6.855, 1.503, 7.312], [4.139, 1.31, 8.552], [0.114, 5.2, 10.568], [3.183, 9.534, 9.496], [3.597, 4.668, 2.27], [8.962, 8.095, 4.921], [6.684, 8.897, 8.317], [6.042, 3.441, 9.61]], "Zr": [[5.167, 8.099, 7.333], [7.1, 8.894, 4.307], [1.416, 1.687, 1.305], [2.622, 2.808, 8.23], [7.664, 6.794, 1.099], [9.399, 3.74, 1.18], [10.397, 9.342, 1.575]]}}, "run_times": ["melt and quench on the learned potential PET-MAD-S 1.6 (with VASP's single points, to correct its pressure), 6 runs (99 to 104 atoms): 5,259 to 7,650 s each on 4 vCPUs (AMD EPYC).", "r²SCAN+rVV10 relaxation in VASP, 6 runs (99 to 104 atoms): 263 to 561 s each on 16 vCPUs (AMD EPYC, Intel Xeon).", "r²SCAN response to a field in VASP, 4 runs (99 to 104 atoms): 938 to 1,430 s each on 16 vCPUs (AMD EPYC, Intel Xeon).", "r²SCAN+rVV10 force constants in VASP, 4 runs (99 to 104 atoms): 441 to 1,292 s each on 16 vCPUs (AMD EPYC, Intel Xeon).", "r²SCAN+rVV10 elastic constants in VASP, 6 runs (99 to 104 atoms): 775 to 1,375 s each on 16 vCPUs (AMD EPYC, Intel Xeon).", "HSE06 levels in VASP, 4 runs (99 to 104 atoms): 188 to 296 s each on 16 vCPUs (AMD EPYC, Intel Xeon).", "r²SCAN optical spectrum in VASP, 4 runs (99 to 104 atoms): 513 to 1,183 s each on 16 vCPUs (AMD EPYC, Intel Xeon)."]}